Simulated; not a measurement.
{"material": "amorphous SiO₂/largely crystalline HfO₂ with an oxide layer of 75% Gd and 25% V", "family": "dipole layers between amorphous silica and largely crystalline hafnia", "design": {"dopant": "V", "codopant": "Gd", "share": 75}, "added_cations_1e14_per_cm2": {"Gd": 5.44, "V": 1.81}, "method": "Learned potentials made this structure. NEP89 quenched the two films, and PET-MAD relaxed them, and then, with every mass set to 25 u, melted the middle of the stack at 5000 K, held it at 3200 K for 4.5 ps, cooled it to 1400 K in 9 ps and then to 100 K, and relaxed it. r²SCAN in VASP at 420 eV (PAW, Γ point, dipole correction) then relaxed it for up to 12 steps, towards 0.12 eV/Å. Atoms tagged 0 stayed where the potentials put them, and those tagged 2 moved as one body. A threshold shift is the vacuum step of a blank, which is the same stack with a layer of HfO₂, less this stack's. The learned potential is poor for open 4f shells, so it melted Y in place of Gd, and only the DFT relaxation tells the two apart. There Gd is trivalent, with its 4f electrons held in the core, so their levels are left out of the gap. Our DFT code has no PAW file of Eu, Gd or Yb with 4f in the core, so VASP calculated these cells. The undoped ones are our DFT code's.", "check_against_measurements": "This method missed its check: for six elements, differences between mean shifts were 0.32 V off, where 0.25 was allowed and predicting no change gives 0.44. That supports a large change's direction, and not its size. The other quantities are unchecked. Measured with Gd alone, in other stacks: about −0.35 V from a cap of unknown dose, though +0.11 V without the gate's silicon overlayer (Caraveo-Frescas et al., Applied Physics Letters, 2012). No measured shift was compared for V.", "limits": "There is no silicon channel, gate metal or fixed charge, and the layer was put at the interface by hand. The potentials have no explicit long-range electrostatics. PET-MAD's energies favour large dipoles more than r²SCAN's do, so it probably exaggerates differences between layers. The slab's free faces can set its gap. The melt's height is fixed by an assumed volume for each oxide, which the added thickness mostly repeats.", "note": "This is one small glass. Its step scatters from glass to glass by 0.6 to 1.2 V, depending on the layer, so only the mean of many is a prediction. A state's shares are of its weight inside VASP's PAW spheres, and another division would give other shares.", "zero_of_the_shifts": "The blank only adds HfO₂ to HfO₂, which should shift nothing, yet its vacuum step lies 0.26 ± 0.05 V from that of the stack with no layer, for an unknown cause. So the zero of these shifts is unsure by about that much, and those from the blank were mostly more negative than the measured ones.", "threshold_shift_of_all_cells_V": {"mean": -0.349, "standard_error": 0.066, "cells": 128, "mean_from_the_stack_with_no_layer": -0.084}, "r2SCAN": {"vacuum_step_hafnia_less_silica_eV": -0.284, "slab_gap_eV": 1.971, "highest_filled_state_shares": {"O": 0.95, "Si": 0.0, "Hf": 0.05, "Gd": 0.0, "V": 0.0}, "lowest_empty_state_shares": {"O": 0.16, "Si": 0.0, "Hf": 0.01, "Gd": 0.02, "V": 0.8}, "threshold_shift_V": -1.177, "largest_force_left_eV_per_angstrom": 0.148, "dopants": {"Gd": {"effective_coordination_number": 5.21, "oxygen_bond_angstrom": 2.29, "share_of_its_oxygens_on_Si": 0.38, "share_of_its_oxygens_on_Hf": 0.62}, "V": {"effective_coordination_number": 4.42, "oxygen_bond_angstrom": 1.769, "share_of_its_oxygens_on_Si": 0.11, "share_of_its_oxygens_on_Hf": 0.44}}, "Si_O_Si_bridges": 43, "oxygens_on_one_Si": 10, "O_O_bonds": 0}, "structure_from_the_learned_potentials": {"cell_angstrom": [10.5, 10.5, 29.0], "elements": "O Si O O O O O O O O O O O Si Si Si O O Si Si O O O O Si Si O Si Si O Si O Si O O O O Si O Si Si O O O Si O O O O O Si O O O O O O O Si O Si O Si O O Si Si Si Si O O O Hf O O Hf Hf O O O O O O O O O O O O Hf O O O Hf O Hf O O O O O O Hf O Hf O O Hf Hf Hf O O Hf O O O Hf Hf O O O O Hf O Hf Hf O Hf O Hf O Hf O O Hf Hf O O O Hf O O O Hf Gd O O Gd V O O Gd Gd Gd O O O O O Gd O O O O V O", "tags": "0110011100010000110011011111000110010011100000101001011000011110001100111112112222211121222111121121222111221121222211221121212211222112221112121111111111111111111111", "positions_angstrom": [[9.02, 7.674, 6.081], [8.427, 8.389, 12.202], [3.189, 6.626, 10.83], [6.569, 7.898, 8.691], [5.704, 0.952, 7.732], [4.196, 8.97, 11.146], [6.884, 8.769, 12.59], [2.639, 1.857, 9.503], [7.184, 9.766, 6.143], [5.627, 4.313, 5.515], [6.888, 3.154, 7.4], [1.359, 3.387, 11.349], [9.786, 10.264, 6.04], [10.114, 6.482, 6.419], [3.222, 9.884, 6.361], [6.782, 3.162, 5.771], [8.674, 6.849, 12.806], [2.088, 8.957, 12.941], [4.653, 4.762, 6.78], [9.652, 3.538, 6.055], [5.704, 6.458, 10.508], [0.829, 5.977, 10.629], [3.261, 10.345, 7.913], [6.075, 2.434, 9.741], [5.748, 8.446, 13.706], [2.185, 6.078, 9.705], [1.941, 9.849, 10.202], [9.553, 5.807, 13.735], [9.175, 4.836, 8.677], [6.327, 1.685, 5.281], [5.993, 0.391, 6.209], [6.95, 10.325, 9.921], [2.766, 9.725, 11.646], [0.166, 2.249, 5.914], [3.303, 5.57, 6.356], [10.023, 4.615, 12.653], [5.41, 5.811, 7.746], [2.508, 6.942, 6.773], [5.615, 1.186, 11.862], [4.979, 2.587, 12.384], [7.647, 8.977, 9.35], [2.224, 7.022, 8.366], [3.272, 8.268, 6.281], [9.987, 6.098, 8.011], [8.67, 9.215, 6.571], [1.891, 0.118, 5.74], [8.434, 8.259, 10.594], [4.352, 3.371, 7.617], [3.181, 10.286, 18.03], [10.084, 5.055, 5.609], [0.534, 0.724, 6.443], [9.624, 4.202, 10.09], [1.067, 7.062, 6.062], [2.955, 0.745, 12.107], [8.139, 1.766, 11.347], [8.748, 9.251, 8.193], [8.274, 3.358, 5.2], [9.363, 3.619, 7.639], [5.638, 2.512, 8.206], [3.986, 3.337, 11.312], [6.775, 1.258, 10.697], [4.877, 7.228, 12.847], [0.24, 4.563, 11.173], [4.597, 10.316, 5.641], [0.81, 0.624, 8.073], [6.348, 6.304, 8.946], [2.688, 3.204, 10.367], [4.519, 7.392, 11.229], [2.168, 0.381, 8.962], [7.698, 5.417, 8.941], [9.492, 9.403, 12.822], [2.581, 4.525, 9.381], [1.871, 9.218, 19.198], [3.487, 7.977, 16.118], [5.771, 9.218, 17.44], [1.967, 0.69, 23.368], [4.138, 6.375, 17.164], [5.487, 3.801, 17.48], [3.716, 7.089, 23.8], [3.716, 9.896, 23.74], [7.214, 9.898, 23.748], [7.218, 1.84, 23.798], [3.716, 4.647, 23.745], [8.531, 3.938, 17.754], [7.248, 3.467, 20.144], [3.737, 3.414, 20.161], [8.956, 4.693, 21.792], [2.07, 10.416, 15.572], [8.965, 7.415, 21.984], [8.965, 0.693, 23.37], [5.465, 9.941, 21.786], [3.118, 5.101, 16.054], [7.575, 0.591, 13.978], [5.412, 9.699, 19.564], [0.107, 8.485, 20.012], [1.966, 5.941, 23.372], [8.278, 1.418, 18.413], [6.157, 6.422, 17.267], [8.955, 9.942, 21.786], [3.252, 5.963, 18.83], [7.214, 4.649, 23.754], [5.465, 4.693, 21.791], [5.467, 0.692, 23.372], [2.302, 3.201, 17.998], [7.266, 4.782, 16.485], [0.552, 5.378, 18.321], [3.716, 1.837, 23.798], [0.217, 3.278, 22.272], [4.174, 3.322, 15.694], [5.494, 3.013, 19.33], [1.964, 4.689, 21.79], [8.788, 6.265, 19.572], [3.718, 8.527, 22.269], [1.967, 2.162, 21.98], [5.466, 7.414, 21.987], [1.964, 9.938, 21.785], [4.249, 9.967, 16.284], [2.074, 4.474, 19.573], [0.214, 9.897, 23.738], [0.217, 7.089, 23.798], [7.165, 9.047, 20.101], [9.126, 0.506, 16.128], [0.217, 8.526, 22.268], [1.211, 8.125, 17.609], [7.216, 3.283, 22.275], [9.972, 7.202, 18.324], [7.218, 7.091, 23.8], [3.717, 3.278, 22.272], [2.117, 2.774, 15.42], [9.03, 4.381, 19.661], [0.218, 1.838, 23.797], [8.965, 5.943, 23.375], [5.468, 2.165, 21.986], [8.668, 6.436, 16.748], [7.432, 8.047, 16.615], [5.467, 5.942, 23.376], [8.966, 2.166, 21.984], [0.215, 4.647, 23.743], [0.278, 3.52, 20.168], [1.908, 1.363, 17.28], [3.711, 8.716, 20.076], [1.966, 7.412, 21.982], [8.658, 8.824, 15.152], [7.216, 8.532, 22.272], [8.333, 2.606, 13.275], [8.762, 8.789, 17.914], [0.045, 2.441, 16.896], [9.068, 10.202, 19.561], [8.984, 10.376, 14.359], [0.301, 6.257, 14.644], [5.667, 4.659, 15.088], [6.404, 5.581, 13.34], [0.98, 4.418, 16.392], [1.882, 1.308, 13.812], [4.187, 2.537, 13.806], [10.121, 1.247, 13.852], [4.95, 9.636, 14.383], [4.14, 1.47, 16.458], [8.333, 4.968, 14.462], [1.601, 8.296, 15.015], [6.402, 7.449, 14.805], [5.471, 1.104, 19.261], [7.772, 2.753, 15.71], [6.298, 3.57, 12.614], [8.829, 1.983, 16.92], [0.804, 0.39, 18.734]]}, "structure_after_r2SCAN": {"cell_angstrom": [10.5, 10.5, 29.0], "elements": "O Si O O O O O O O O O O O Si Si Si O O Si Si O O O O Si Si O Si Si O Si O Si O O O O Si O Si Si O O O Si O O O O O Si O O O O O O O Si O Si O Si O O Si Si Si Si O O O Hf O O Hf Hf O O O O O O O O O O O O Hf O O O Hf O Hf O O O O O O Hf O Hf O O Hf Hf Hf O O Hf O O O Hf Hf O O O O Hf O Hf Hf O Hf O Hf O Hf O O Hf Hf O O O Hf O O O Hf Gd O O Gd V O O Gd Gd Gd O O O O O Gd O O O O V O", "tags": "0110011100010000110011011111000110010011100000101001011000011110001100111112112222211121222111121121222111221121222211221121212211222112221112121111111111111111111111", "positions_angstrom": [[9.02, 7.674, 6.081], [8.494, 8.374, 12.126], [3.196, 6.633, 10.823], [6.569, 7.898, 8.691], [5.704, 0.952, 7.732], [4.227, 8.99, 11.044], [6.935, 8.725, 12.491], [2.65, 1.87, 9.439], [7.184, 9.766, 6.143], [5.627, 4.313, 5.515], [6.888, 3.154, 7.4], [1.387, 3.369, 11.302], [9.786, 10.264, 6.04], [10.114, 6.482, 6.419], [3.222, 9.884, 6.361], [6.782, 3.162, 5.771], [8.763, 6.844, 12.736], [2.171, 9.102, 12.912], [4.653, 4.762, 6.78], [9.652, 3.538, 6.055], [5.704, 6.452, 10.501], [0.842, 5.972, 10.624], [3.261, 10.345, 7.913], [6.106, 2.428, 9.724], [5.791, 8.494, 13.624], [2.193, 6.082, 9.704], [1.936, 9.852, 10.186], [9.61, 5.808, 13.69], [9.175, 4.836, 8.677], [6.327, 1.685, 5.281], [5.993, 0.391, 6.209], [6.969, 10.305, 9.903], [2.838, 9.784, 11.583], [0.166, 2.249, 5.914], [3.303, 5.57, 6.356], [10.076, 4.59, 12.632], [5.41, 5.811, 7.746], [2.508, 6.942, 6.773], [5.705, 1.192, 11.84], [5.033, 2.602, 12.295], [7.658, 8.96, 9.341], [2.224, 7.022, 8.366], [3.272, 8.268, 6.281], [9.987, 6.098, 8.011], [8.67, 9.215, 6.571], [1.891, 0.118, 5.74], [8.469, 8.19, 10.524], [4.352, 3.371, 7.617], [3.298, 10.29, 17.904], [10.084, 5.055, 5.609], [0.534, 0.724, 6.443], [9.631, 4.206, 10.085], [1.067, 7.062, 6.062], [3.083, 0.826, 11.942], [8.221, 1.761, 11.247], [8.748, 9.251, 8.193], [8.274, 3.358, 5.2], [9.363, 3.619, 7.639], [5.638, 2.512, 8.206], [4.032, 3.352, 11.225], [6.837, 1.249, 10.655], [4.868, 7.288, 12.812], [0.27, 4.547, 11.152], [4.597, 10.316, 5.641], [0.81, 0.624, 8.073], [6.348, 6.304, 8.946], [2.714, 3.203, 10.318], [4.522, 7.418, 11.197], [2.168, 0.381, 8.962], [7.698, 5.417, 8.941], [9.55, 9.43, 12.666], [2.589, 4.538, 9.349], [2.002, 9.207, 19.04], [3.64, 8.005, 16.04], [5.913, 9.263, 17.272], [2.093, 0.654, 23.143], [4.266, 6.362, 17.019], [5.588, 3.824, 17.36], [3.842, 7.053, 23.575], [3.842, 9.86, 23.516], [7.341, 9.862, 23.523], [7.344, 1.804, 23.574], [3.843, 4.611, 23.521], [8.765, 3.956, 17.493], [7.388, 3.47, 19.929], [3.838, 3.383, 19.959], [9.083, 4.657, 21.567], [2.168, 10.435, 15.515], [9.091, 7.379, 21.759], [9.092, 0.657, 23.146], [5.591, 9.905, 21.562], [3.191, 5.127, 15.924], [7.632, 0.555, 13.892], [5.539, 9.688, 19.387], [0.243, 8.44, 19.819], [2.093, 5.905, 23.148], [8.343, 1.512, 18.291], [6.279, 6.436, 17.153], [9.082, 9.906, 21.561], [3.36, 5.965, 18.665], [7.34, 4.613, 23.529], [5.592, 4.657, 21.566], [5.594, 0.656, 23.147], [2.37, 3.227, 17.83], [7.344, 4.8, 16.366], [0.643, 5.407, 18.232], [3.842, 1.801, 23.573], [0.343, 3.242, 22.047], [4.244, 3.353, 15.593], [5.615, 2.992, 19.191], [2.09, 4.653, 21.565], [8.826, 6.239, 19.355], [3.844, 8.491, 22.044], [2.093, 2.126, 21.756], [5.593, 7.378, 21.762], [2.09, 9.902, 21.56], [4.371, 10.006, 16.18], [2.19, 4.473, 19.404], [0.34, 9.861, 23.513], [0.343, 7.053, 23.573], [7.278, 9.02, 19.901], [9.135, 0.471, 16.025], [0.343, 8.49, 22.043], [1.294, 8.136, 17.414], [7.343, 3.247, 22.05], [10.055, 7.2, 18.19], [7.344, 7.055, 23.576], [3.843, 3.242, 22.047], [2.221, 2.782, 15.299], [9.162, 4.373, 19.459], [0.344, 1.802, 23.572], [9.091, 5.907, 23.15], [5.595, 2.129, 21.761], [8.756, 6.446, 16.593], [7.544, 8.049, 16.485], [5.594, 5.906, 23.151], [9.093, 2.13, 21.759], [0.341, 4.611, 23.518], [0.4, 3.488, 19.965], [2.016, 1.367, 17.152], [3.836, 8.691, 19.875], [2.092, 7.376, 21.758], [8.834, 8.752, 15.009], [7.342, 8.496, 22.047], [8.373, 2.594, 13.212], [8.875, 8.79, 17.756], [0.152, 2.355, 16.684], [9.198, 10.237, 19.368], [9.075, 10.352, 14.267], [0.374, 6.238, 14.574], [5.729, 4.717, 14.979], [6.469, 5.633, 13.194], [1.01, 4.417, 16.262], [1.974, 1.271, 13.713], [4.272, 2.572, 13.722], [10.192, 1.232, 13.761], [5.0, 9.711, 14.255], [4.231, 1.501, 16.351], [8.374, 4.98, 14.389], [1.671, 8.28, 15.049], [6.46, 7.517, 14.726], [5.613, 1.092, 19.078], [7.762, 2.734, 15.592], [6.347, 3.599, 12.482], [8.894, 2.012, 16.773], [0.926, 0.374, 18.591]]}, "run_times": ["melt and quench of 2 cells with the learned potential PET-MAD, 64 runs (166 atoms): 2,123 to 7,068 s each on 4 vCPUs (AMD EPYC, Intel Xeon).", "r²SCAN relaxation in VASP, 128 runs (166 atoms): 1,186 to 7,533 s each on 16 vCPUs (AMD EPYC, Intel Xeon).", "HSE06 single point in VASP, 4 runs (166 atoms): 1,596 to 2,105 s each on 16 vCPUs (AMD EPYC)."]}